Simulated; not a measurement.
{"formula": "NH4In(C2O4)2·2H2O", "space_group": "P6_222", "property": "relaxed structure and formation energy", "method": {"name": "r²SCAN+rVV10", "program": "dft", "known_error": "On molecular and organic crystals with hydrogen in our tests, none with a Hubbard U, it put 14 formation energies 0.1 eV per atom below their measured enthalpies, and made volumes 5% too small, on average. Its competing phases and elements may have used any of our builds. Put on one zero, their energies agreed within 0.13 meV per atom in nine of ten, but about one magnetic run in fifty ended in another state."}, "notes": ["A learned potential took the relaxation's first steps, and DFT finished it. No distortion of lower symmetry was looked for, except any that an order of spins or orbitals brings, so the crystal may be unstable against one.", "The hull is built from a list of measured and predicted phases of these elements, in the same method. Most of those were relaxed by a learned potential and then loosely by DFT, which in a few left the potential's cell as it was.", "The formation energy leaves out zero-point energy, which matters with so much hydrogen, and in our tests those of compounds rich in N–H bonds lay 0.06 to 0.19 eV per atom below their measured enthalpies.", "A label such as H1 counts that element's sites, in the structure's order.", "The formation energy is relative to N₂ molecules, H₂ molecules, fcc In, graphite and O₂ molecules.", "Our list of phases has no other structure of this formula, so none was compared.", "The gap in r²SCAN+rVV10 is typically 20 to 30% too narrow, by our tests."], "values": {"formation_energy_eV_per_atom": -1.118, "energy_above_hull_meV_per_atom": 42, "cohesive_energy_eV_per_atom": 4.68, "band_gap_eV": 4.02, "gap_is_direct": false, "least_direct_gap_eV": 4.05, "density_g_per_cm3": 2.17, "volume_Å3_per_atom": 11.01, "magnetic_order": "none", "dimensions_of_bonding": 3, "is_polar": false, "nearest_neighbours_Å": {"H–O": 0.97, "N–H": 1.03, "C–O": 1.25, "In–O": 2.19}, "neighbours": {"N": "4 H at 1.03 Å", "H1": "1 N at 1.03 Å, facing 1 O at 1.91 Å (N–H···O 161°)", "H2": "1 O at 0.97 Å, facing 1 O at 1.87 Å (O–H···O 167°)", "In": "8 O (4 at 2.19 and 4 at 2.35 Å) [InO₈ square antiprism]", "C1 and C2": "2 O at 1.25 Å (124 to 127° apart) and 1 C at 1.54 Å", "O1": "2 H at 0.97 Å (108° apart)", "O2 and O3": "1 C at 1.25 Å and 1 In at 2.19 to 2.35 Å (C–O–In 114 to 119°)"}, "lowest_mixture_of_other_formulas": [{"formula": "NH4HCO3", "space_group": "Pccn", "share_of_atoms": 0.417, "formation_energy_eV_per_atom": -0.965, "structure_is_from": "the Materials Project"}, {"formula": "In(OH)3", "space_group": "R-3", "share_of_atoms": 0.292, "formation_energy_eV_per_atom": -1.411, "structure_is_from": "the Materials Project"}, {"formula": "CO2", "space_group": "Pa-3", "share_of_atoms": 0.25, "formation_energy_eV_per_atom": -1.384, "structure_is_from": "the Materials Project"}, {"formula": "C", "share_of_atoms": 0.042}], "energy_above_that_mixture_meV_per_atom": 42}, "structure": {"cell": {"a": 8.958, "c": 11.408}, "sites": [["N", "3a", 0, 0, 0], ["H", "12k", 0.026, 0.1038, 0.281], ["H", "12k", 0.0997, 0.3585, 0.1787], ["In", "3c", 0.5, 0, 0], ["C", "6j", 0.2103, 0.4206, 0.5], ["C", "6j", 0.3099, 0.6198, 0.5], ["O", "6h", 0.2445, 0, 0.5], ["O", "12k", 0.0772, 0.3454, 0.5614], ["O", "12k", 0.2435, 0.5516, 0.7769]], "relaxed_in": "r²SCAN+rVV10", "before_relaxation": {"source": "a calculated one from the Materials Project", "space_group": "P6_222", "cell": {"a": 9.102, "c": 11.653}, "sites": [["N", "3a", 0, 0, 0], ["H", "12k", 0.0253, 0.1028, 0.2815], ["H", "12k", 0.0991, 0.3568, 0.1784], ["In", "3c", 0.5, 0, 0], ["C", "6j", 0.2133, 0.4266, 0.5], ["C", "6j", 0.3115, 0.623, 0.5], ["O", "6h", 0.2431, 0, 0.5], ["O", "12k", 0.0816, 0.3505, 0.5616], ["O", "12k", 0.2448, 0.55, 0.7783]]}}, "notes_on_the_results": {"notes": ["The relaxed crystal is itself among the listed phases, one from the Materials Project, and the Materials Project or the COD lists a sample in its space group.", "No moments survive from a start with parallel spins.", "The band gap is indirect, from L to Γ. The least direct gap lies at a point near k = (0, 0, 0.08). Here k is in the reciprocal axes of the conventional cell."]}, "run_times": {"relaxation_and_ground_state": ["The learned potential PET-MAD, first guess at the structure, which DFT may not use (72 atoms): 22 s on 4 vCPUs (Intel Xeon).", "r²SCAN+rVV10 single point (72 atoms, 18 k-points, spin-polarised): 21 s on 16 vCPUs (AMD EPYC).", "r²SCAN+rVV10 relaxation, 2 runs (72 atoms): 25 s (100 k-points, 2 steps) and 29 s (18 k-points, 8 steps) on 16 vCPUs (AMD EPYC).", "r²SCAN+rVV10 single point with band energies, 2 runs (72 atoms, 18 k-points): 28 s (bands at 30 k-points) and 34 s (bands at 29 k-points) on 16 vCPUs (AMD EPYC).", "Together these used 38 vCPU-minutes."]}}